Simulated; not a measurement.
{"formula": "Ba12Pt5Au", "space_group": "C2/m", "property": "plasma frequency and Fermi velocity", "method": {"name": "r²SCAN+rVV10", "program": "The DFT code and BoltzTraP2 26.3.1", "known_error": "In our tests on 28 metals, its plasma frequencies missed the measured ones by 13% in the median and were mostly too high, most of all in the magnets Fe and FeSn, at 1.7 and 2.6 times the measured."}, "notes": ["BoltzTraP2 interpolated the bands from 1668 irreducible k-points. The sums over the Fermi surface are at 300 K, without spin–orbit coupling. The plasma frequency is Drude's, unscreened. All electrons are taken to have one mean free path λ, which isn't calculated. Correlations that make electrons heavier are left out."], "values": {"plasma_frequency_eV": 2.25, "rms_fermi_velocity_1e5_m_per_s": 4.07, "resistivity_times_mean_free_path_1e-16_ohm_m2": 40.6, "lowest_plasma_frequency_eV": 2.07, "highest_plasma_frequency_eV": 2.55, "resistivity_times_mean_free_path_along_best_axis_1e-16_ohm_m2": 30.9, "resistivity_times_mean_free_path_along_worst_axis_1e-16_ohm_m2": 48.8}, "structure": {"cell": {"a": 7.918, "b": 13.713, "c": 15.187, "beta": 80.07}, "sites": [["Ba", "4i", 0.1156, 0, 0.615], ["Ba", "4i", 0.2969, 0, 0.1111], ["Ba", "8j", 0.2035, 0.1666, 0.8889], ["Ba", "8j", 0.1351, 0.3269, 0.6149], ["Pt", "2a", 0, 0, 0], ["Pt", "4g", 0, 0.3333, 0], ["Pt", "4h", 0, 0.1667, 0.5], ["Au", "2d", 0, 0.5, 0.5]], "relaxed_in": "r²SCAN+rVV10", "starting_structure": "a calculated one from the Alexandria database"}, "ground_state": {"method": "r²SCAN+rVV10", "program": "dft", "energy_above_hull_meV_per_atom": 2, "magnetic_order": "none"}, "notes_on_the_results": {"notes": ["The plasma frequency is 2.55 eV along c, 2.10 normal to the bc plane and 2.07 along b, with a root mean square of 2.25. On their own k-mesh, these sums have 0.53 states per eV and atom at the Fermi level.", "The resistivity times λ is 30.9 × 10⁻¹⁶ Ω m² at 3° from c, 47.6 at 3° from the normal to the bc plane and 48.8 along b, with a harmonic mean of 40.6."]}, "run_times": {"this_property": ["r²SCAN+rVV10 single point with band energies, 10 runs (18 atoms, 60 k-points): from 25 s (bands at 34 k-points) to 3.1 min (bands at 834 k-points) on 16 vCPUs (AMD EPYC), summing to 22 min.", "BoltzTraP2, band interpolation and Boltzmann transport, 5 runs (18 atoms, 10 bands): from 2 s (34 irreducible k-points) to 13 s (1,668 irreducible k-points) on 4 vCPUs (AMD EPYC), summing to 23 s.", "Together these used 5.8 vCPU-hours."]}}